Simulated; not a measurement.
{"reaction": "TiCl3(NHtBu) → TiCl3(NH2) + Me2C=CH2", "what": "Loss of an alkene from NHtBu in (tert-butylamido)trichlorotitanium, in the gas", "ligands": {"NHtBu": "tert-butylamido", "NH2": "amido"}, "about": "Each species is calculated as one uncharged molecule in vacuum, in its lowest form found, whatever its form in a real solid, liquid or vapour. Molecules are chosen to fill series, and some have never been made.", "series": ["Loss of an alkene from NHtBu in MCl3(NHtBu), in the gas", "Loss of an alkene from X in TiCl3X, in the gas", "Loss of an alkene from NHtBu in Ti(NHtBu)Z3, in the gas"], "method": {"program": "The DFT code, in Gaussian basis sets, with all electrons and scalar relativity (X2C).", "structures": "Shapes, conformers and spins were searched with the learned potential OrbMol-v2. The lowest few of each spin were then relaxed in PBE0-D3(BJ), which also gave the harmonic vibrations. That used x2c-TZVPPall on C and H, and the energies' basis on other atoms.", "energies": "Single points on those structures, each with a search for lower electronic states, in x2c-TZVPPall (quadruple zeta from K on) with added diffuse functions, and with no counterpoise correction. Open shells are unrestricted, and so is a singlet where that lowers it. Each species has the spin that is lowest in ωB97M-V, which is the main method. ωB97M(2) is a double hybrid.", "CCSD(T)": "On restricted Hartree–Fock orbitals, in x2c-TZVPPall, plus MP2's change on going to x2c-QZVPPall with added diffuse functions. Hf to Hg instead have cc-pwCVTZ-PP and cc-pwCVQZ-PP, with core potentials. The valence is correlated, with any shells just under it, and the rest is frozen. It isn't extrapolated to a complete basis.", "thermal_terms": "An ideal gas at 1 bar, of rigid rotors with PBE0-D3(BJ)'s unscaled harmonic vibrations. The entropy of modes under about 100 cm⁻¹ is damped by Grimme's formula. Only one conformer counts, so entropies and free energies of floppy molecules are rough. All the methods share these terms, and the spin–orbit shift.", "charges_and_bond_orders": "Intrinsic charges and spin populations come from the DFT code's own form of intrinsic atomic orbitals, and bond orders are Wiberg–Mayer indices in similar orbitals.", "spin_orbit_coupling": "Only degenerate radicals' first-order lowering is counted, from their PBE0 orbitals, or for a free atom from the DFT code's built-in PBE atom."}, "check_against_measurements": "This kind of step is unchecked, as the check had no such case. On 16 measured enthalpies of reductive elimination (of H2, CH4, SiH4 or a halogen, mostly from groups 13 and 14), ωB97M-V is off by a mean of 11 kJ/mol (3.7%), and passes the marks that were set beforehand.", "check_of_the_search": "Of 139 random reactions that were searched again, with 2.5 times the effort and other random starts, 0 of 263 species and 2 of 32 saddles came out over 4 kJ/mol lower. The largest fall in a barrier was 41 kJ/mol (13%). The reaction enthalpies moved by a mean of 0.1 kJ/mol (0.04%). That leaves out 1 whose repeat hadn't ended.", "products_less_reactants": {"enthalpy_at_298_K_kJ_per_mol": {"ωB97M-V": 81.2, "PBE0-D3(BJ)": 89.8, "r²SCAN-D4": 82.1, "ωB97M(2)": 91.0, "CCSD(T)": 89.9}, "agreement": "The 5 values agree on its sign. They span 10 kJ/mol, or 12% of ωB97M-V's.", "its_parts_kJ_per_mol": {"ωB97M-V electronic energy": 92.6, "spin–orbit shift": 0.0, "PBE0-D3(BJ) zero-point energy": -14.6, "heating to 298 K": 3.3}, "PBE0-D3(BJ)_entropy_at_298_K_J_per_mol_K": 187, "ωB97M-V_Gibbs_energy_at_1_bar_kJ_per_mol": {"298 K": 25, "500 K": -14, "700 K": -54}, "D3(BJ)_dispersion's_part_of_PBE0's_value_kJ_per_mol": 20.4}, "barrier": {"path": "One step, in the reactant's spin, in which a hydrogen moves from the alkyl group's second carbon to the ligand's donor atom, whose bond to that group breaks. No other mechanism was searched, and one may be faster.", "no_result": "In 48 tries the learned potential OrbMol-v2 found no saddle point that joins these reactants and products. That doesn't show that there is none."}, "species": [{"species": "TiCl3(NHtBu)", "name": "(tert-butylamido)trichlorotitanium", "formula": "C4H10Cl3NTi", "spin": "singlet", "starts_relaxed": {"by the learned potential": 24, "by DFT, until clearly higher": 1}, "in_PBE0-D3(BJ)": {"bonds_to_the_centre": [{"ligand": "Cl", "count": 1, "distances_Å": {"Ti–Cl": 2.188}, "bond_order": 1.02, "relaxed_force_constant_N_per_m": 245, "ligand's_intrinsic_charge_e": -0.36}, {"ligand": "Cl", "count": 2, "distances_Å": {"Ti–Cl": 2.2}, "bond_order": 0.95, "relaxed_force_constant_N_per_m": 234, "ligand's_intrinsic_charge_e": -0.38}, {"ligand": "NHtBu", "count": 1, "distances_Å": {"Ti–N": 1.828}, "bond_order": 1.23, "relaxed_force_constant_N_per_m": 382, "ligand's_intrinsic_charge_e": -0.12}], "angles_degrees": {"Cl–Ti–Cl": [110, 112], "Cl–Ti–N": [106, 108, 110]}, "centre's_charge_e": {"intrinsic": 1.24, "Bader": 2.08}, "dipole_moment_D": 4.0, "highest_filled_level_eV": -7.84, "orbital_gap_eV": 4.94, "zero_point_energy_kJ_per_mol": 373.1, "entropy_at_298_K_J_per_mol_K": 481, "strongest_harmonic_infrared_bands_[cm⁻¹,km/mol]": [[406, 44], [474, 81], [501, 128], [543, 101], [1238, 144]], "atoms_Å": "Ti 0.000 0.000 0.000; Cl -0.416 1.014 -1.893; Cl -1.678 -1.275 0.629; Cl 1.840 -1.200 -0.101; C 1.451 2.445 2.986; C 0.385 1.396 2.692; C 0.838 0.035 3.200; C -0.942 1.784 3.339; N 0.190 1.329 1.240; H 1.622 2.520 4.061; H 1.141 3.430 2.626; H 2.393 2.182 2.503; H 0.966 0.069 4.282; H 1.788 -0.254 2.750; H 0.097 -0.736 2.977; H -0.830 1.850 4.423; H -1.707 1.041 3.112; H -1.285 2.754 2.973; H 0.034 2.252 0.841"}}, {"species": "TiCl3(NH2)", "name": "amidotrichlorotitanium", "formula": "H2Cl3NTi", "spin": "singlet", "starts_relaxed": {"by the learned potential": 24, "by DFT, until clearly higher": 3}, "in_PBE0-D3(BJ)": {"bonds_to_the_centre": [{"ligand": "Cl", "count": 2, "distances_Å": {"Ti–Cl": 2.182}, "bond_order": 1.03, "relaxed_force_constant_N_per_m": 231, "ligand's_intrinsic_charge_e": -0.34}, {"ligand": "Cl", "count": 1, "distances_Å": {"Ti–Cl": 2.193}, "bond_order": 0.97, "relaxed_force_constant_N_per_m": 244, "ligand's_intrinsic_charge_e": -0.36}, {"ligand": "NH2", "count": 1, "distances_Å": {"Ti–N": 1.839}, "bond_order": 1.21, "relaxed_force_constant_N_per_m": 388, "ligand's_intrinsic_charge_e": -0.2}], "angles_degrees": {"Cl–Ti–Cl": [109, 110, 114], "Cl–Ti–N": [107, 109]}, "centre's_charge_e": {"intrinsic": 1.26, "Bader": 2.1}, "dipole_moment_D": 2.93, "highest_filled_level_eV": -8.51, "orbital_gap_eV": 5.37, "zero_point_energy_kJ_per_mol": 75.2, "entropy_at_298_K_J_per_mol_K": 378, "strongest_harmonic_infrared_bands_[cm⁻¹,km/mol]": [[428, 75], [493, 235], [554, 127], [750, 130], [3556, 120]], "atoms_Å": "Ti 0.000 0.000 0.000; Cl -2.006 0.837 0.186; Cl 1.256 0.304 1.759; Cl 0.991 0.850 -1.761; N -0.191 -1.815 -0.224; H -0.991 -2.255 -0.658; H 0.512 -2.497 0.027"}}, {"species": "Me2C=CH2", "name": "isobutene", "formula": "C4H8", "smiles": "C=C(C)C", "spin": "singlet"}], "run_times": ["search over shapes, conformers and spins, with the learned potential OrbMol-v2, 3 runs (7 to 19 atoms): 18 to 112 s each on 4 vCPUs (AMD EPYC, Intel Xeon).", "PBE0-D3(BJ) relaxations and vibrations, in the DFT code (19 atoms): 278 s on 8 vCPUs (AMD EPYC).", "single points in four functionals, with PBE0's charges and bond orders, in the DFT code (19 atoms): 241 s on 8 vCPUs (AMD EPYC).", "PBE0-D3(BJ) relaxations and vibrations, in the DFT code, 2 runs (7 to 12 atoms): 16 to 201 s each on 4 vCPUs (AMD EPYC).", "single points in four functionals, with PBE0's charges and bond orders, in the DFT code, 2 runs (7 to 12 atoms): 53 to 59 s each on 4 vCPUs (AMD EPYC).", "CCSD(T) in a triple-zeta basis, and MP2 in a quadruple-zeta one, in the DFT code (19 atoms): 435 s on 32 vCPUs (AMD EPYC).", "CCSD(T) in a triple-zeta basis, and MP2 in a quadruple-zeta one, in the DFT code, 2 runs (7 to 12 atoms): 16 to 32 s each on 8 vCPUs (AMD EPYC).", "search for the saddle point, with the learned potential OrbMol-v2 (19 atoms): 1,192 s on 4 vCPUs (AMD EPYC)."]}